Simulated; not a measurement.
{"formula": "CaNi2Ga", "space_group": "P6_3/mmc", "property": "relaxed structure and formation energy", "method": {"name": "r²SCAN", "program": "dft", "known_error": "On alloys and other crystals with few anions or none in our tests, it missed measured formation enthalpies by 0.05 eV per atom and volumes by 1.5% on average. Its competing phases and elements may have used any of our builds. Put on one zero, their energies agreed within 0.13 meV per atom in nine of ten, but about one magnetic run in fifty ended in another state."}, "notes": ["A learned potential took the relaxation's first steps, and DFT finished it. No distortion of lower symmetry was looked for, except any that an order of spins or orbitals brings, so the crystal may be unstable against one.", "The hull is built from a list of measured and predicted phases of these elements, in the same method. Most of those were relaxed by a learned potential and then loosely by DFT, which in a few left the potential's cell as it was.", "In our tests the cohesive energies of 22 transition metals missed by 0.4 eV per atom on average, and a compound carries its elements' errors in proportion.", "The states at the Fermi level are averaged over about 0.1 eV.", "The formation energy is relative to fcc Ca, ferromagnetic fcc Ni and α-Ga."], "structure": {"cell": {"a": 4.098, "c": 9.771}, "sites": [["Ca", "2c", "1/3", "2/3", 0.25], ["Ni", "4f", "1/3", "2/3", 0.533], ["Ga", "2a", 0, 0, 0]], "relaxed_in": "r²SCAN", "before_relaxation": {"source": "a calculated one from the Alexandria database", "space_group": "P6_3/mmc", "cell": {"a": 4.142, "c": 9.781}, "sites": [["Ca", "2c", "1/3", "2/3", 0.25], ["Ni", "4f", "1/3", "2/3", 0.5371], ["Ga", "2a", 0, 0, 0]]}}, "values": {"formation_energy_eV_per_atom": -0.378, "energy_above_hull_meV_per_atom": 6, "cohesive_energy_eV_per_atom": 3.93, "band_gap_eV": 0.0, "states_at_fermi_level_per_eV_per_atom": 0.59, "unenhanced_sommerfeld_coefficient_mJ_per_K2_per_mol_of_atoms": 1.4, "density_g_per_cm3": 5.31, "volume_Å3_per_atom": 17.77, "magnetic_order": "none", "dimensions_of_bonding": 3, "is_polar": false, "nearest_neighbours_Å": {"Ni–Ga": 2.39, "Ca–Ni": 2.77}, "neighbours": {"Ca": "8 Ni (2 at 2.77 and 6 at 3.18 Å, the nearest two 180° apart) and 6 Ga at 3.40 Å", "Ni": "3 Ga at 2.39 Å, 3 Ni at 2.45 Å and 4 Ca (1 at 2.77 and 3 at 3.18 Å)", "Ga": "6 Ni at 2.39 Å and 6 Ca at 3.40 Å [distorted icosahedron]"}, "lowest_mixture_of_other_formulas": [{"formula": "Ca3Ni4Ga4", "space_group": "I-43m", "share_of_atoms": 0.611, "formation_energy_eV_per_atom": -0.508, "structure_is_from": "the Materials Project"}, {"formula": "CaNi3", "space_group": "R-3m", "share_of_atoms": 0.222, "formation_energy_eV_per_atom": -0.115, "structure_is_from": "the Materials Project"}, {"formula": "CaNi4Ga", "space_group": "Cmmm", "share_of_atoms": 0.167, "formation_energy_eV_per_atom": -0.284, "structure_is_by_analogy": true}], "energy_above_that_mixture_meV_per_atom": 6}, "notes_on_the_results": {"notes": ["Another structure of this formula, one built by analogy with a form of CaNi₂Cu, in space group R-3m, lies 5 meV per atom below the crystal. That structure has a formation energy of −0.383 eV per atom and 15.4 Å³ per atom, and is listed with 12 atoms in its primitive cell. On its own mesh of k-points, that structure's gap is zero in r²SCAN.", "The relaxed crystal is itself among the listed phases, one from Alexandria.", "No lower state came from starting with parallel or opposed spins."]}, "run_times": {"relaxation_and_ground_state": ["The learned potential PET-OMat, first guess at the structure, which DFT may not use (8 atoms): 15 s on 4 vCPUs (AMD EPYC).", "r²SCAN single point, 9 runs (8 atoms): from 5 s (108 k-points, spin-polarised) to 21 s (324 k-points, spin-polarised, light settings) on 4 vCPUs, summing to 2.0 min.", "r²SCAN single point, 2 runs (spin-polarised, light settings): 6 s (8 atoms, 324 k-points) and 15 s (16 atoms, 200 k-points) on 16 vCPUs (Intel Xeon).", "r²SCAN single point (16 atoms, 200 k-points, spin-polarised, light settings): 3 s on one H100 GPU.", "r²SCAN relaxation, 2 runs (8 atoms): 11 s (324 k-points, 5 steps) and 27 s (720 k-points, 4 steps) on 4 vCPUs.", "r²SCAN single point with band energies (8 atoms, 400 k-points, bands at 138 k-points): 23 s on 4 vCPUs (Intel Xeon 6975P-C).", "Together these used 19 vCPU-minutes and 3 s of an H100."]}}